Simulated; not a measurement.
{"formula": "Na3Sr2WO6", "space_group": "C2/m", "property": "relaxed structure and formation energy", "method": {"name": "r²SCAN+U (U = 3 eV on W)", "program": "dft", "known_error": "On oxides and halides with a U in our tests, it missed measured formation enthalpies by 0.03 eV per atom and volumes by 1% on average. Its competing phases and elements may have used any of our builds. Put on one zero, their energies agreed within 0.13 meV per atom in nine of ten, but about one magnetic run in fifty ended in another state."}, "notes": ["A learned potential took the relaxation's first steps, and DFT finished it. No distortion of lower symmetry was looked for, except any that an order of spins or orbitals brings, so the crystal may be unstable against one.", "The values with spin–orbit coupling rest on a further run, with no atom moved and the spins started along c. All the others leave it out.", "The hull is built from a list of measured and predicted phases of these elements, in the same method. Most of those were relaxed by a learned potential and then loosely by DFT, which in a few left the potential's cell as it was.", "The energies of the metals with a U, and of O₂, F₂ and Cl₂, each have a shift that is fitted to measured formation enthalpies.", "A label such as Na1 counts that element's sites, in the structure's order.", "The formation energy is relative to bcc Na, fcc Sr (ferromagnetic in r²SCAN, unlike the real metal; the moments lower that metal by about 8 meV per Sr atom), W's fitted energy and O₂'s fitted energy.", "Our list of phases has no other structure of this formula, so none was compared.", "Its gap is called direct or indirect in the zone of the magnetic cell, which is twice as large as the crystal's primitive cell and folds its bands.", "The formation energy isn't corrected for spin–orbit coupling.", "The gap in r²SCAN+U may be too narrow, but a U on Mo or W can also open a gap in a crystal that is really a metal.", "The magnetic orders were compared without spin–orbit coupling, which is strong on W, and can change which is lowest.", "r²SCAN+U can choose the wrong magnetic order, or give one to a crystal that really has none.", "A U can give moments to a compound with one d electron that really has none, as it does the metal SrVO₃, and VO₂, whose ions really pair."], "caution": "Some of these results are doubtful; see the notes after them.", "values": {"formation_energy_eV_per_atom": -2.376, "energy_above_hull_meV_per_atom": 69, "band_gap_eV": 1.81, "gap_is_direct": false, "least_direct_gap_eV": 1.87, "density_g_per_cm3": 5.15, "volume_Å3_per_atom": 14.08, "magnetic_order": "antiferromagnetic", "kind_of_order_is_decided_in_this_method": true, "net_moment_μB_per_formula_unit": 0.0, "band_gap_with_spin_orbit_eV": 1.78, "dimensions_of_bonding": 3, "is_polar": false, "nearest_neighbours_Å": {"W–O": 1.93, "Na–O": 2.37, "Sr–O": 2.46}, "neighbours": {"Na1": "6 O (4 at 2.40 and 2 at 2.89 Å) [NaO₆ octahedron, uneven bonds, angles 74 to 106°]", "Na2": "6 O (2 at 2.37, 2 at 2.38 and 2 at 2.87 Å) [NaO₆ octahedron, uneven bonds, angles 74 to 101°]", "Sr": "6 O (2 at 2.46, 2 at 2.48 and 2 at 2.50 Å) [SrO₆ octahedron, angles 69 to 100°]", "W": "6 O (2 at 1.93 and 4 at 2.07 Å) [WO₆ octahedron]", "O1": "1 W at 1.93 Å, 3 Na (2 at 2.37 and 1 at 2.89 Å) and 2 Sr at 2.50 Å", "O2": "1 W at 2.07 Å, 3 Na (1 at 2.38, 1 at 2.40 and 1 at 2.87 Å) and 2 Sr at 2.46 and 2.48 Å"}, "shortest_distances_of_other_pairs_Å": {"Na–Na": 3.19, "Na–W": 3.3, "Na–Sr": 3.38, "Sr–Sr": 3.42, "Sr–W": 3.42}, "lowest_mixture_of_other_formulas": [{"formula": "Na4WO5", "space_group": "P-1", "share_of_atoms": 0.625, "formation_energy_eV_per_atom": -2.156, "structure_is_from": "the Materials Project"}, {"formula": "SrO", "space_group": "Fm-3m", "share_of_atoms": 0.292, "formation_energy_eV_per_atom": -3.05, "structure_is_from": "the Materials Project"}, {"formula": "Sr3WO6", "space_group": "Cc", "share_of_atoms": 0.069, "formation_energy_eV_per_atom": -2.989, "structure_is_from": "the Materials Project"}, {"formula": "W", "share_of_atoms": 0.014}], "energy_above_that_mixture_meV_per_atom": 69}, "structure": {"cell": {"a": 5.986, "b": 10.38, "c": 5.785, "beta": 109.94}, "sites": [["Na", "2a", 0, 0, 0], ["Na", "4g", 0, 0.3464, 0], ["Sr", "4h", 0, 0.1705, 0.5], ["W", "2d", 0, 0.5, 0.5], ["O", "4i", 0.2982, 0, 0.6993], ["O", "8j", 0.2145, 0.3604, 0.7216]], "relaxed_in": "r²SCAN+U (U = 3 eV on W)", "before_relaxation": {"source": "a calculated one from the Alexandria database", "space_group": "C2/m", "cell": {"a": 6.052, "b": 10.55, "c": 5.889, "beta": 109.62}, "sites": [["Na", "2a", 0, 0, 0], ["Na", "4g", 0, 0.3486, 0], ["Sr", "4h", 0, 0.1702, 0.5], ["W", "2d", 0, 0.5, 0.5], ["O", "4i", 0.2939, 0, 0.6999], ["O", "8j", 0.2129, 0.3599, 0.7189]]}}, "notes_on_the_results": {"notes": ["Through its 6 O, each Na shares edges with 6 Na, 4 Sr and 2 W, and corners with 4 Sr and 2 W. Through its 6 O, Sr shares edges with 6 Na, 3 Sr and 3 W, and corners with 6 Na. Through its 6 O, W shares edges with 6 Na and 6 Sr, and corners with 6 Na.", "The lowest calculated mixture of competing phases rests on the fitted energy of W, with which that metal's compounds are usually off by 0.1 eV for each of its atoms, and seldom by over 0.3. Alloys and other metal-rich compounds of W are left out in r²SCAN+U, and one of them might lower the mixture.", "Occupations of the d shells' natural orbitals, out of 1 for each spin, with U = 3 eV on W: W, majority 0.98, 0.39, 0.35, 0.31, 0.30 and minority 0.36, 0.35, 0.28, 0.27, 0.22.", "The electrons with a U may settle in several states, and this is the lowest that a search found in this cell."]}, "run_times": {"relaxation_and_ground_state": ["The learned potential PET-MAD, first guess at the structure, which DFT may not use (12 atoms): 17 s on 4 vCPUs (AMD EPYC).", "r²SCAN+U single point, 6 runs: from 9 s (12 atoms, 60 k-points, spin-polarised) to 26 s (12 atoms, 4×4×4 k-mesh, spin-polarised, light settings) on 4 vCPUs, summing to 1.8 min.", "r²SCAN+U single point, 7 runs (spin-polarised): from 5 s (24 atoms, 32 k-points, light settings) to 36 s (12 atoms, 240 k-points) on 16 vCPUs, summing to 1.9 min.", "r²SCAN+U search for the lowest filling of the orbitals, 2 runs (spin-polarised, light settings): 76 s (24 atoms, 12 k-points) and 2.7 min (12 atoms, 20 k-points) on 4 vCPUs (Intel Xeon).", "r²SCAN+U relaxation, 2 runs (12 atoms, spin-polarised): 13 s (4×4×4 k-mesh, 3 steps) and 47 s (60 k-points, 13 steps) on 16 vCPUs (Intel Xeon).", "r²SCAN+U single point with band energies, 3 runs (24 atoms, spin-polarised): from 12 s (24 k-points, bands at 10 k-points) to 65 s (120 k-points, bands at 69 k-points) on 16 vCPUs (Intel Xeon), summing to 1.9 min.", "r²SCAN+U+SOC single point with band energies (24 atoms, 24 k-points, bands at 10 k-points): 39 s on 16 vCPUs (Intel Xeon).", "Together these used 1.9 vCPU-hours."]}}